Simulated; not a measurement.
{"formula": "ScTiIr2", "space_group": "P4/mmm", "property": "Bader charges", "method": {"name": "r²SCAN, with Bader's analysis of the density", "program": "our DFT code", "known_error": "In our tests on over 100 crystals, our DFT code's and VASP's mean charges of an element differed by 0.01 e in the median, and by about 0.3 e at most, in perchlorates, where our DFT code's match a calculation with all the electrons."}, "notes": ["A Bader charge is not an oxidation state: in a salt it's usually smaller, and in an alloy it also counts how the atoms share the space.", "Our own script averages the atoms' charges, and gives any maximum of the density on a bond between two like atoms of a non-metal or metalloid to those atoms.", "Electrons between the atoms, as in an electride, count as an atom's unless the density has a maximum there.", "The values leave out spin–orbit coupling."], "values": {"mean_charges_e": {"Sc": 1.61, "Ti": 1.6, "Ir": -1.61}, "mean_basin_volumes_Å3": {"Sc": 9.8, "Ti": 8.6, "Ir": 22.4}}, "structure": {"cell": {"a": 3.029, "c": 6.888}, "sites": [["Sc", "1a", 0, 0, 0], ["Ti", "1b", 0, 0, 0.5], ["Ir", "2h", 0.5, 0.5, 0.2718]], "relaxed_in": "r²SCAN", "starting_structure": "a calculated one from the Alexandria database"}, "ground_state": {"method": "r²SCAN", "program": "our DFT code", "energy_above_hull_meV_per_atom": 13, "magnetic_order": "none"}, "run_times": {"this_property": ["Our DFT code, r²SCAN single point with Bader charges (4 atoms, 3,388 k-points): 21 s on 4 vCPUs (AMD EPYC)."]}}